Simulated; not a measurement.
{"material": "amorphous Al₀.₅Ca₀.₅O₀.₇₆N₀.₃₃ on GaN", "family": "amorphous insulators on GaN and silicon carbide", "design": {"channel": "GaN", "host": "Ca", "guest": "Al", "share": 0.5, "nitrogen": 0.3}, "what": "band alignment of amorphous Al₀.₅Ca₀.₅O₀.₇₆N₀.₃₃ on GaN(0001)", "method": "The line-up is the mean of 10 stacks in r²SCAN, and the insulator's edges are the median of 6 vibrating cells in dielectric-dependent PBE0. All were quenched with the learned potential PET-MAD. The channel's edges are HSE06's, with spin–orbit coupling. The code is our DFT code, but for the channel's lattice and spin–orbit shift and the permittivity, which are VASP's. The interfaces are abrupt, with no interlayer. A stack has a gap if r²SCAN gives it over 0.3 eV at its one k-point. The others are averaged in, and the barriers are unsound if they are the majority. VASP is version 6.6.1, in our patched build r9 for the channel, and our patched build r10 for the permittivity. Stacks and cells of the glass are tested by their structures, with limits of our own, and those that fail are left out of the means. A stack fails if no chain of bonds leads through its insulator, if it holds a molecule of N₂, or if it partly crystallised. A cell of the glass fails for either of the last two reasons, and also counts as partly crystallised if neighbouring cations' bond-order vectors q₆ overlap by over 0.5 on average. One with a bond between two anions is also run in r²SCAN on 2×2×2 k-points, and fails unless it has a gap of at least 0.5 eV there. Any that fail several tests are counted under only one. The method's own check against measurements was made without these tests. PET-MAD gives forces in two ways, as the gradient of its energy and by a quicker direct prediction, which needn't agree with it. The glass alone was quenched with the gradient. The stacks, and the glasses in the method's own check against measurements, were quenched with the direct forces. On average, the middles of the stacks' films are 89% as dense as the glass. The optical permittivity is from r²SCAN in VASP.", "check_against_measurements": {"summary": "Barriers for holes were compared with 18 photoemission values from three groups, mostly of simple oxides on GaN. A change of insulator within one group's values was 0.63 eV off, against 1.03 eV for predicting no change, but among the metal oxides alone it was hardly better than predicting no change. Barriers for electrons failed the same check (1.6 eV off, no better than no change), and oxynitrides, the interface's own dipole and the other properties are unchecked.", "properties": {"barrier for holes": {"bar": "missed, with an error in a change of 0.63 eV, where 0.5 was allowed and predicting no change gives 1.03", "least_change_taken_as_resolved": "0.65 eV"}}, "failed": {"barrier for electrons": "an error in a change of 1.63 eV, against a bar of 0.50 and 1.60 for predicting no change"}}, "known_limit": "Against 12 measured cases on GaN and SiC, ten of this method's conduction edges were within about 0.8 eV, as often high as low. MgO's was about 3 eV too low, and that of an oxide of Al and Ti 1.5 eV too high. So a change in the barrier for electrons between insulators was no better than predicting none.", "caveats": ["By our own rule, a cell is partly crystallised if its cations' strongest Bragg peak is over half a perfect crystal's. Glassy ones have 0.15 to 0.4 of it, and some lie between.", "The hybrid's gaps of these glasses can miss those of real films by about 2 eV either way. Silica's is 9.9 eV against a measured 8.9 (Afanas'ev and Stesmans, 2000), and MgO's barriers on GaN are 2.3 eV for holes and 0.1 for electrons, against a measured 1.2 and 2.8 (Supardan and colleagues, 2019)."], "against_photoemission": "This very pair wasn't compared. In the check's Al₂O₃ on GaN, the insulator's conduction edge over the channel's valence edge is 0.13 eV above the median of 3 series of measurements (whose values span 0.8 eV), and the barrier for holes is within 0.1 eV of the median of 2 series of measurements (whose values span 0.8 eV). In the check's Al₀.₆₄Ti₀.₃₆O₁.₆₈ on GaN, the insulator's conduction edge over the channel's valence edge is 1.55 eV above one group's measured value, and the barrier for holes is 0.66 eV above one group's measured value. Nitrogen moves the valence edge, and this design may miss by another amount.", "percent_of_stacks_with_a_gap": 70.0, "channel_gap_ev": 3.154, "values": {"electron_barrier_ev": 1.555, "hole_barrier_ev": -0.493, "insulator_gap_ev": 4.216, "density_g_cm3": 2.914, "optical_permittivity": 3.433}, "standard_errors_of_sampling": {"electron_barrier_ev": 0.174, "hole_barrier_ev": 0.178, "insulator_gap_ev": 0.037, "density_g_cm3": 0.021, "optical_permittivity": 0.015}, "tests_of_the_structures": {"stacks": {"calculated": 10, "passed": 10}, "cells_of_the_glass": {"calculated": 6, "passed": 6}}, "definitions": "The barrier for holes is the channel's valence edge less the insulator's, and that for electrons is the insulator's conduction edge less the channel's. By our own rule, the glass's valence edge passes over one filled level for every 20 anions, which in oxides usually puts it 0.2 to 0.7 eV under the highest, and with nitrogen can put it further. Its conduction edge passes over up to as many empty levels that are spread over fewer than ten atoms.", "run_times": ["r²SCAN and HSE06 on the channel's crystal in our DFT code (4 atoms): 11 s on 16 vCPUs (Intel Xeon).", "melt and quench of the insulator on the channel with PET-MAD, 10 runs (305 atoms): 1,135 to 1,772 s each on 16 vCPUs (AMD EPYC, Intel Xeon).", "r²SCAN relaxation of the stack in our DFT code, 10 runs (395 atoms): 508 to 1,589 s each on 16 vCPUs (AMD EPYC, Intel Xeon).", "melt, quench and vibrations of the glass with PET-MAD, on its energy's gradient, 6 runs (121 atoms): 3,616 to 4,024 s each on 4 vCPUs (AMD EPYC).", "r²SCAN relaxation of the glass in our DFT code, 6 runs (121 atoms): 118 to 326 s each on 16 vCPUs (AMD EPYC, Intel Xeon).", "levels of the glass in our DFT code, once with HSE06 and twice with dielectric-dependent PBE0, 6 runs (121 atoms): 220 to 480 s each on 16 vCPUs (AMD EPYC, Intel Xeon)."]}